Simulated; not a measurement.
{"property": "core-level binding energies and their shifts (XPS)", "surface": "bare C54-TiSi₂(001)", "species": "MoF6 (molybdenum hexafluoride), adsorbed whole. Its Mo is bonded to 2 Si of the surface; 4 of its F are each bonded to 1 Ti of the surface; 1 of its F is bonded to 1 Si of the surface. Within the slab 5 Si–Ti and 3 Si–Si bonds opened and 2 Si–Ti and 3 Si–Si bonds formed.", "structure_from": "r²SCAN+rVV10 in our DFT code relaxed it, after a search with a learned potential. It's the lowest structure found in which the adsorbate stays whole, but the search also met a lower product of a reaction. In that functional it lies at -4.54 eV from the clean slab and the free adsorbate.", "series": ["Core levels after adsorption of compounds of Mo on bare C54-TiSi₂(001), changing the ligands", "Core levels after adsorption of the compounds MF6 on bare C54-TiSi₂(001), changing the central atom M", "Core levels after adsorption of MoF6 on bare silicides and aluminides, changing the compound"], "slab": "The slab was cut from the bulk crystal, with 4 atomic layers. The lowest 2 are held at the bulk's places. Here its cell has 32 Ti, 64 Si, Mo and 6 F in all, on 1.57 nm², which makes 0.64 of the added species per nm². This four-layer slab takes a slight (2×1) distortion, which is calculated and not a measured one. The clean face is metastable, as a rearranged form of a slab of 96 atoms lies about 1.1 eV lower in r²SCAN+rVV10.", "definition": "A binding energy is the energy that takes one electron out of that atom's core shell, with the other electrons relaxed and the nuclei held, as in the main line of an X-ray photoelectron spectrum (XPS). It counts from the Fermi level. For a shift from a gas, the clean face's work function is added. A shift is this line less the other, so that a positive one is a higher binding energy. Its initial-state part is the change in the depth of the shell's Kohn–Sham level without a hole, and its final-state part is the rest, which is negative where the hole is better screened. Satellites, multiplets and vibrations are left out.", "method": "Plane-wave PAW DFT in VASP 6.6.1, in r²SCAN, RPBE and PBEsol, all on that one structure, with a cutoff of 450 eV, real-space projectors, Gaussian smearing of 0.15 eV, a Γ-centred 3×3 mesh, and the Coulomb kernel cut off across the vacuum. The PAW files are Ti_sv, Si_GW, Mo_sv and F. Each energy is the difference of two self-consistent total energies, with and without the hole (ΔSCF). The hole is spherical and has no spin, and the rest of the core is frozen. The runs have no spin. The electron goes to the Fermi level. Our own classical correction, for a charge and its mirror image with the calculated dipole, takes out the repulsion of the hole's periodic images. Charges are Bader's, from critic2, and count the hole's own. They're only a rough guide to a shift, since a hole makes its atom's basin swell, and the border between two atoms of one element moves easily. So a species' gain of Bader electrons overstates what the hole draws from the slab, most of all where its atom is bonded to the surface. A bond here is a distance within about 0.4 Å of the sum of two covalent radii.", "scale": "The calculation gives only differences, so each functional is made to match one measured line of each element, which no shift depends on: Mo 3d5/2 at 227.9 eV from the Fermi level in molybdenum (as given by the X-Ray Data Booklet); F 1s at 694.31 eV in HF gas (as given by Beach, 1985); Ti 2p3/2 at 453.8 eV from the Fermi level in titanium (as given by the X-Ray Data Booklet); Si 2p3/2 at 107.1 eV in SiH4 gas (our estimate from the 107.3 eV that Ozaki et al., 2016 give for Si 2p, which we take for the doublet's centre).", "known_errors": "Our lab check was on faces of metals, clean and with atoms or small molecules. r²SCAN missed 19 measured shifts of the substrate's own top atoms by 0.07 eV on average, or 20% of their mean size (RPBE by 0.06 eV and PBEsol by 0.06 eV), and by 0.1 at most, and had the right sign in 15 of the 15 of 0.2 eV or more. It missed 34 binding energies by 0.20 eV on average, or 0.05% (RPBE by 0.26 eV and PBEsol by 0.27 eV), and by 0.7 at most. In a change of those from one species or surface to another it missed by 0.29 eV, or 23% of the changes' mean size. That met our own marks. It had no case like this one, with such a species on this sort of substrate, so these values' errors may be larger. A transition metal's own line in a compound is less sure: r²SCAN missed 6 measured shifts of Ti, Cr, Fe and Co between gases by 0.45 eV on average, or 18% (HSE06 by 0.30 eV). The scale of Mo and Ti is set in a metallic crystal, and carries over to other materials less well. On such scales r²SCAN's binding energies of gases were off from measurements by -0.1 to +0.1 eV for Sn, -1.2 to -0.3 eV for Ti, -1.1 to -0.3 eV for Cr, +0.3 to +0.4 eV for Fe and +0.2 to +0.9 eV for Co (at most 0.3%), and no other element was tested. A distance between such a line and another element's has that error too, and shifts between like compounds should be surer. On the molecules by which we chose the PAW files, r²SCAN's shifts differed on average from those of all-electron PySCF, whose whole core relaxes, by 0.17 eV for Mo (3%; 4 molecules; 0.04 eV in the final-state part alone), 0.03 eV for F (3%; 8 molecules; 0.01 eV in the final-state part alone), 0.09 eV for Ti (3%; 3 molecules; 0.10 eV in the final-state part alone) and 0.18 eV for Si (7%; 6 molecules; 0.11 eV in the final-state part alone). In tests on Al, Cu or Ru, a line moved by 0.02 eV on average and 0.07 at most with the holes twice as far apart, at the same coverage (6 holes, in PBEsol); by 0.01 eV on average and 0.02 at most with a finer k-mesh (6 holes, in PBEsol); by 0.04 eV on average and 0.14 at most with a cutoff of 600 eV and exact projectors (6 holes, in r²SCAN). At the top of a tall species the holes' distance moved one by 0.11 eV. No thicker slab of a metal was tested. No shift of a surface species from a free molecule was checked against measurements, and such a one also has the error of the face's vacuum level. The lines are for this coverage, and include the field of the species in the other cells. In three PBEsol tests outside metals, a quarter of the coverage moved a line by 0.14 to 0.37 eV, or 14 to 27% of the species' change to the vacuum level. A line also depends on its structure: bonds 0.02 Å shorter moved one molecule's Hf 4f by 0.22 eV.", "doubts_on_the_structure": ["It counts as whole, but has 2 Mo–F bonds stretched by over 18%, and so has gone part of the way to a reaction."], "not_calculated": "The lines of 1 further sort of atom in or beside the species.", "substrate": {"about": "Its own lines are of a hole in a supercell of 108 atoms of the bulk crystal, at the slab's calculated lattice. The scales' crystals have lattices of their own, so even a pure metal's line can differ a little from the one that sets its scale.", "binding_energy_eV": {"Ti 2p3/2": {"r²SCAN": 453.35, "RPBE": 453.39, "PBEsol": 453.36}, "Si 2p3/2": {"r²SCAN": 98.97, "RPBE": 99.08, "PBEsol": 99.16}}, "clean_face's_work_function_eV": {"r²SCAN": 3.76, "RPBE": 3.66, "PBEsol": 3.84}, "work_function_with_the_species_in_r²SCAN_eV": 4.99}, "lines": [{"line": "Mo 3d5/2", "atom": "Mo1", "which_is": "Mo in MoF6, bonded to 6 F, and to 2 Si of the surface", "atoms_like_it_with_itself": 1, "bond_lengths_ang": {"F": [1.92, 2.05, 2.05, 2.08, 2.17, 2.21], "surface Si": [2.42, 2.61]}, "height_over_the_clean_face's_outermost_heavy_atom_ang": 1.8, "binding_energy_eV": {"r²SCAN": 229.77, "RPBE": 229.64, "PBEsol": 229.64}, "shifts": [{"from": "free MoF6's Mo bonded to 6 F", "eV": {"r²SCAN": -10.14, "RPBE": -9.62, "PBEsol": -9.43}, "initial-state_part_in_r²SCAN_eV": -5.74, "final-state_part_in_r²SCAN_eV": -4.4}], "in_r²SCAN": {"bader_charge_without_and_with_the_hole_e": [1.84, 1.48], "species'_gain_of_bader_electrons_with_the_hole": 1.22, "correction_for_the_hole's_images_already_included_eV": 0.0}}, {"line": "F 1s", "atom": "F2", "which_is": "F in MoF6, bonded to Mo, and to Ti of the surface", "atoms_like_it_with_itself": 4, "bond_lengths_ang": {"Mo": [2.08], "surface Ti": [2.0]}, "height_over_the_clean_face's_outermost_heavy_atom_ang": 1.3, "binding_energy_eV": {"r²SCAN": 684.39, "RPBE": 684.32, "PBEsol": 684.5}, "shifts": [{"from": "free MoF6's F bonded to Mo", "eV": {"r²SCAN": -4.99, "RPBE": -4.9, "PBEsol": -4.75}, "initial-state_part_in_r²SCAN_eV": -2.5, "final-state_part_in_r²SCAN_eV": -2.49}], "in_r²SCAN": {"bader_charge_without_and_with_the_hole_e": [-0.69, -0.03], "species'_gain_of_bader_electrons_with_the_hole": 0.57, "range_of_the_like_atoms'_initial-state_shifts_from_this_one_eV": [-0.02, 0.39], "correction_for_the_hole's_images_already_included_eV": 0.0}}, {"line": "F 1s", "atom": "F3", "which_is": "F in MoF6, bonded to Mo, and to Si of the surface", "atoms_like_it_with_itself": 1, "bond_lengths_ang": {"Mo": [2.21], "surface Si": [1.73]}, "height_over_the_clean_face's_outermost_heavy_atom_ang": 2.6, "binding_energy_eV": {"r²SCAN": 685.58, "RPBE": 685.46, "PBEsol": 685.57}, "shifts": [{"from": "free MoF6's F bonded to Mo", "eV": {"r²SCAN": -3.8, "RPBE": -3.76, "PBEsol": -3.68}, "initial-state_part_in_r²SCAN_eV": -1.47, "final-state_part_in_r²SCAN_eV": -2.33}], "in_r²SCAN": {"bader_charge_without_and_with_the_hole_e": [-0.81, -0.1], "species'_gain_of_bader_electrons_with_the_hole": 0.48, "correction_for_the_hole's_images_already_included_eV": -0.01}}, {"line": "F 1s", "atom": "F4", "which_is": "F in MoF6, bonded to Mo", "atoms_like_it_with_itself": 1, "bond_lengths_ang": {"Mo": [1.92]}, "height_over_the_clean_face's_outermost_heavy_atom_ang": 3.6, "binding_energy_eV": {"r²SCAN": 682.57, "RPBE": 682.68, "PBEsol": 682.78}, "shifts": [{"from": "free MoF6's F bonded to Mo", "eV": {"r²SCAN": -6.81, "RPBE": -6.54, "PBEsol": -6.47}, "initial-state_part_in_r²SCAN_eV": -4.41, "final-state_part_in_r²SCAN_eV": -2.4}], "in_r²SCAN": {"bader_charge_without_and_with_the_hole_e": [-0.63, 0.01], "species'_gain_of_bader_electrons_with_the_hole": 0.79, "correction_for_the_hole's_images_already_included_eV": -0.06}}, {"line": "Ti 2p3/2", "atom": "Ti5", "which_is": "surface Ti bonded to 6 Si, and to 2 F of the species", "atoms_like_it_with_itself": 1, "bond_lengths_ang": {"Si": [2.49, 2.62, 2.63, 2.66, 2.81, 2.89], "species F": [2.0, 2.12]}, "height_over_the_clean_face's_outermost_heavy_atom_ang": 0.1, "binding_energy_eV": {"r²SCAN": 454.31, "RPBE": 454.3, "PBEsol": 454.28}, "shifts": [{"from": "the substrate's own line", "eV": {"r²SCAN": 0.96, "RPBE": 0.91, "PBEsol": 0.92}, "initial-state_part_in_r²SCAN_eV": 1.33, "final-state_part_in_r²SCAN_eV": -0.37}], "in_r²SCAN": {"bader_charge_without_and_with_the_hole_e": [1.51, 1.11], "correction_for_the_hole's_images_already_included_eV": 0.0}}, {"line": "Si 2p3/2", "atom": "Si6", "which_is": "surface Si bonded to 2 Si and 2 Ti, and to F and Mo of the species", "atoms_like_it_with_itself": 1, "bond_lengths_ang": {"Si": [2.43, 2.56], "Ti": [2.54, 2.86], "species F": [1.73], "species Mo": [2.61]}, "height_over_the_clean_face's_outermost_heavy_atom_ang": 1.0, "binding_energy_eV": {"r²SCAN": 100.06, "RPBE": 100.09, "PBEsol": 100.17}, "shifts": [{"from": "the substrate's own line", "eV": {"r²SCAN": 1.09, "RPBE": 1.01, "PBEsol": 1.02}, "initial-state_part_in_r²SCAN_eV": 0.95, "final-state_part_in_r²SCAN_eV": 0.14}], "in_r²SCAN": {"bader_charge_without_and_with_the_hole_e": [0.39, -0.19], "correction_for_the_hole's_images_already_included_eV": 0.0}}, {"line": "Ti 2p3/2", "atom": "Ti7", "which_is": "surface Ti bonded to 7 Si, and to F of the species", "atoms_like_it_with_itself": 1, "bond_lengths_ang": {"Si": "2.61 to 2.87", "species F": [1.97]}, "height_over_the_clean_face's_outermost_heavy_atom_ang": 0.1, "binding_energy_eV": {"r²SCAN": 454.34, "RPBE": 454.31, "PBEsol": 454.28}, "shifts": [{"from": "the substrate's own line", "eV": {"r²SCAN": 0.99, "RPBE": 0.92, "PBEsol": 0.92}, "initial-state_part_in_r²SCAN_eV": 1.37, "final-state_part_in_r²SCAN_eV": -0.38}], "in_r²SCAN": {"bader_charge_without_and_with_the_hole_e": [1.44, 1.05], "correction_for_the_hole's_images_already_included_eV": 0.0}}, {"line": "Ti 2p3/2", "atom": "Ti8", "which_is": "surface Ti bonded to 8 Si, and to F of the species", "atoms_like_it_with_itself": 1, "bond_lengths_ang": {"Si": "2.47 to 2.86", "species F": [2.03]}, "height_over_the_clean_face's_outermost_heavy_atom_ang": 0.1, "binding_energy_eV": {"r²SCAN": 454.07, "RPBE": 454.06, "PBEsol": 454.03}, "shifts": [{"from": "the substrate's own line", "eV": {"r²SCAN": 0.72, "RPBE": 0.67, "PBEsol": 0.67}, "initial-state_part_in_r²SCAN_eV": 1.01, "final-state_part_in_r²SCAN_eV": -0.29}], "in_r²SCAN": {"bader_charge_without_and_with_the_hole_e": [1.39, 0.99], "correction_for_the_hole's_images_already_included_eV": 0.0}}], "agreement_of_the_functionals": {"shifts_whose_sign_they_agree_on": 8, "shifts_whose_sign_they_disagree_on": 0, "their_mean_span": "0.21 eV, or 6% of the shifts' mean size"}, "clean_face's_top_atoms'_binding_energies_in_r²SCAN_eV": ["Si bonded to 2 Si and 4 Ti, 0.1 Å deep: 99.04", "Ti bonded to 8 Si, 0.1 Å deep: 453.74", "Ti bonded to 10 Si, 2.2 Å deep: 453.35", "Ti bonded to 10 Si, 2.1 Å deep: 453.68", "Si bonded to 2 Si and 5 Ti, 2.2 Å deep: 99.11"], "structure": {"about": "In Å, with z along the outward normal. The atoms with lines are numbered, and the rest of the species and the slab's nearest atoms follow.", "cell_ang": [[12.547, 0.0, 0.0], [-1.763, 12.492, 0.0], [0.0, 0.0, 21.0]], "atoms": ["Mo1 0.00 0.00 0.00", "F2 1.36 1.50 -0.48", "F3 -2.00 -0.35 0.86", "F4 0.72 0.14 1.78", "Ti5 0.00 2.28 -1.71", "Si6 -2.48 -0.23 -0.80", "Ti7 3.43 -0.98 -1.73", "Ti8 -0.90 -2.43 -1.72", "F -0.85 1.85 0.18", "F -0.25 -2.03 0.16", "F 1.97 -0.80 -0.42", "Si -0.45 -0.08 -2.37", "Si -3.63 -2.16 -1.70", "Ti -4.58 0.83 -1.77", "Si 3.05 0.36 -3.93", "Si 4.07 -2.22 -3.93", "Si 4.10 1.51 -2.11", "Si -0.87 4.74 -1.87", "Si -0.46 3.55 -3.97", "Si -0.45 -3.72 -3.97", "Si -0.11 -4.94 -1.87", "Si 0.64 1.08 -4.01", "Si 5.63 0.26 -0.86", "Si -1.55 -1.21 -4.03", "Si -2.70 -4.53 -1.85", "Si 1.75 -3.19 -2.01", "Si 4.37 -3.58 -1.80", "Si 1.75 4.47 -1.93", "Si 6.19 -1.75 -1.81", "Si -2.81 2.93 -1.91", "Ti 1.30 -1.64 -3.95", "Ti -2.22 1.44 -3.90", "Ti 2.30 3.04 -3.95", "Ti 5.80 -0.05 -3.84", "Ti -3.18 -3.21 -4.00"]}, "run_times": ["the ground state of a slab in VASP, in PBEsol and then RPBE and then r²SCAN (103 atoms): 2,727 s on 16 vCPUs (Intel Xeon).", "a core hole of a slab in VASP, in PBEsol and then RPBE and then r²SCAN, 8 runs (103 atoms): 2,282 to 4,759 s each on 16 vCPUs (AMD EPYC, Intel Xeon)."]}